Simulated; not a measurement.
{"formula": "Mg14ZnVO16", "space_group": "P4/mmm", "property": "magnetic ground state among collinear orders", "method": {"name": "r²SCAN+U (U = 1 eV on V)", "program": "dft", "known_error": "On oxides and halides with a U in our tests, it told rightly whether a magnet has a net moment or is an antiferromagnet in 158 of 184, missed measured ordered moments by 0.3 μB on average, and gave an order to 10 of 11 that really have none. Its competing phases and elements may have used any of our builds. Put on one zero, their energies agreed within 0.13 meV per atom in nine of ten, but about one magnetic run in fifty ended in another state."}, "notes": ["The moments are spins alone, and a site's is that within a sphere whose radius is about 0.4 of its atom's shortest bond.", "In our tests on oxides, the gap in r²SCAN with a U missed measured ones by 0.5 eV on average, and was about as often too wide as too narrow."], "caution": "Some of these results are doubtful; see the notes after them.", "values": {"magnetic_order": "antiferromagnetic", "kind_of_order_is_decided_in_this_method": true, "net_moment_μB_per_formula_unit": 0.0, "site_moments_μB": {"V": [2.19, -2.19]}, "list_of_orders": [{"order": "the ground state's order (spins opposed in all of the V–V pairs at 4.22 Å and half at 8.43 Å)", "energy_meV_per_magnetic_atom": -41}, {"order": "spins opposed in all of the V–V pairs at 4.22 Å and none at 8.43 Å", "energy_meV_per_magnetic_atom": -41}, {"order": "spins opposed in all of the V–V pairs at 4.22 Å and all at 8.43 Å", "energy_meV_per_magnetic_atom": -41}, {"order": "parallel spins", "energy_meV_per_magnetic_atom": 0}]}, "structure": {"cell": {"a": 8.436, "c": 4.22}, "sites": [["Mg", "2e", 0, 0.5, 0.5], ["Mg", "4k", 0.2494, 0.2494, 0.5], ["Mg", "4l", 0.2499, 0, 0], ["Mg", "4n", 0.249, 0.5, 0], ["Zn", "1b", 0, 0, 0.5], ["V", "1d", 0.5, 0.5, 0.5], ["O", "1a", 0, 0, 0], ["O", "1c", 0.5, 0.5, 0], ["O", "2f", 0, 0.5, 0], ["O", "4j", 0.2499, 0.2499, 0], ["O", "4m", 0.2525, 0, 0.5], ["O", "4o", 0.2454, 0.5, 0.5]], "relaxed_in": "r²SCAN+U (U = 1 eV on V)", "starting_structure": "a calculated one from the Materials Project"}, "ground_state": {"method": "r²SCAN+U", "program": "dft", "energy_above_hull_meV_per_atom": 25}, "notes_on_the_results": {"notes": ["By their coarse meshes of k-points, the list's energies can be several meV off.", "Spins are opposed in all of the V–V pairs at 4.22 Å. The spins form alternating (101) layers, 3.8 Å apart. The pairs that O bridges at over 140° are V–O–V at 4.22 Å (180°), all opposed.", "This is the lowest state found from seven collinear starts. The list's distances and energies, per V, are from rougher runs with fewer k-points, on the structure relaxed from parallel spins. With the two compared states relaxed and with the full k-points, this state lies 41 meV per V below parallel spins. The list leaves out further states, from 0.0 up."]}}